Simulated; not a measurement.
{"formula": "Sc2HfGa9", "space_group": "P4/mmm", "property": "plasma frequency and Fermi velocity", "method": {"name": "r²SCAN", "program": "The DFT code and BoltzTraP2 26.3.1", "known_error": "In our tests on 28 metals, its plasma frequencies missed the measured ones by 13% in the median and were mostly too high, most of all in the magnets Fe and FeSn, at 1.7 and 2.6 times the measured."}, "notes": ["BoltzTraP2 interpolated the bands from 1656 irreducible k-points. The sums over the Fermi surface are at 300 K, without spin–orbit coupling. The plasma frequency is Drude's, unscreened. All electrons are taken to have one mean free path λ, which isn't calculated. Correlations that make electrons heavier are left out."], "structure": {"cell": {"a": 4.073, "c": 12.206}, "sites": [["Sc", "2g", 0, 0, 0.3321], ["Hf", "1a", 0, 0, 0], ["Ga", "1c", 0.5, 0.5, 0], ["Ga", "2e", 0, 0.5, 0.5], ["Ga", "2h", 0.5, 0.5, 0.3334], ["Ga", "4i", 0, 0.5, 0.1672]], "relaxed_in": "r²SCAN", "starting_structure": "a calculated one from the Alexandria database"}, "values": {"plasma_frequency_eV": 6.08, "rms_fermi_velocity_1e5_m_per_s": 8.34, "resistivity_times_mean_free_path_1e-16_ohm_m2": 12.3, "lowest_plasma_frequency_eV": 6.07, "highest_plasma_frequency_eV": 6.08, "resistivity_times_mean_free_path_along_best_axis_1e-16_ohm_m2": 12.1, "resistivity_times_mean_free_path_along_worst_axis_1e-16_ohm_m2": 12.5}, "ground_state": {"method": "r²SCAN", "program": "dft", "energy_above_hull_meV_per_atom": 9, "magnetic_order": "none"}, "notes_on_the_results": {"notes": ["The plasma frequency is 6.08 eV in the ab plane and 6.07 along c, with a root mean square of 6.08. On their own k-mesh, these sums have 0.34 states per eV and atom at the Fermi level.", "The resistivity times λ is 12.1 × 10⁻¹⁶ Ω m² in the ab plane and 12.5 along c, with a harmonic mean of 12.3."]}, "run_times": {"this_property": ["r²SCAN single point with band energies (12 atoms, 256 k-points, bands at 50 k-points): 18 s on 4 vCPUs (AMD EPYC).", "r²SCAN single point with band energies, 8 runs (12 atoms, 256 k-points): from 10 s (bands at 112 k-points) to 48 s (bands at 1,656 k-points) on 16 vCPUs, summing to 3.3 min.", "BoltzTraP2, band interpolation and Boltzmann transport, 5 runs (12 atoms, 6 bands): from 13 s (50 irreducible k-points) to 29 s (1,656 irreducible k-points) on 4 vCPUs (AMD EPYC), summing to 84 s.", "Together these used 60 vCPU-minutes."]}}